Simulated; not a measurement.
{"defect": "a vacancy of Ga", "place": "1.6 Å into the Al₀.₂₅Ga₀.₇₅N from interface 1, the Ga face, (0001), of GaN under Al₀.₂₅Ga₀.₇₅N", "stack": "Al₀.₂₅Ga₀.₇₅N on GaN(0001)", "series": ["the Ga vacancy in a stack of Al₀.₂₅Ga₀.₇₅N on GaN(0001), by its depth at interface 1, the Ga face, (0001), of GaN under Al₀.₂₅Ga₀.₇₅N", "the vacancy at site 182 in a stack of Al₀.₂₅Ga₀.₇₅N on GaN(0001), and in stacks of the same bonding, by the barrier's share of Al"], "model": "The clean cell has 320 atoms and is 12.7 × 11.0 Å in the plane. It repeats 13 Å of GaN and 13 Å of Al₀.₂₅Ga₀.₇₅N, with no vacuum. The cell is a coherent (0001) superlattice of 13 Å of GaN and 13 Å of Al₀.₂₅Ga₀.₇₅N, with GaN's r²SCAN lattice constant in the plane (a = 3.184 Å). The Al₀.₂₅Ga₀.₇₅N is stretched by 0.7%. An alloy is ordered, so that each site's four neighbours have their sublattice's mean composition, and its band edges differ somewhat from a random one's. The stack has no carriers to screen its interfaces' polarisation charges, so each layer has a field, and there is no electron gas. It was built from the ideal lattices, and r²SCAN relaxed its atoms and its period.", "method": "Plane-wave PAW DFT in our DFT code, with waves that fade out about a cutoff of 510 eV and end at 561, the one k-point (¼, ¼, ¼) and 0.01 eV of Gaussian smearing. The meta-GGA r²SCAN and the screened hybrid HSE06 each relaxed all the atoms, at a fixed lattice. The learned potential PET-MAD, which knows no charge, relaxed 86 starts near this site and proposed 30 forms. Rough neutral single points, and then the relaxed states' orbitals, suggested which charges could be stable with the Fermi level between about -0.2 and 3.5 eV on HSE06's scale below. No charge past ±4 was tried, nor past ±2 in a cell that differs from the clean one only by an O atom or an added H. r²SCAN relaxed the likeliest forms, and some that were built by rule, with the charge +4, +3, +2, +1, 0, −1, −2 or −3. In each charge that it held, it also relaxed any new form among the lowest two that another learned potential found from those forms and 32 or more distortions. That search had two rounds, whose starts and forms are counted together, repeats included. The second had more and other distortions, and handed up to twice as many forms to r²SCAN. HSE06 relaxed the lowest of them and further starts, with the charge +4, +3, +2, +1, 0, −1, −2 or −3. Each charge's lowest state was then solved again, in every functional, with a free spin and a search for lower electronic states. A charge counts only if it stays at the defect. Its periodic images are removed by this study's own solution of Komsa and Pasquarello's model, with a Gaussian charge and a fitted dipole between layers of calculated permittivity, lined up at the far atoms. As a check, HSE06 relaxed each state again in a cell of twice the area, without that search. A layer's band edges are calculated apart, in the same functional on a k-mesh, and lined up by the potential at its inner atoms. They are the bulk material's, and lack a thin layer's confinement, though a monolayer's are those of the lone sheet. A crystal's have r²SCAN's shift from spin–orbit coupling, which nothing else has, and a glass's lie in the tails of its bands. No energy has vibrations or temperature.", "known_errors": "Against 10 measured levels of dangling bonds at Si and SiC under SiO₂, HSE06 was 0.58 eV off on average (28% of the gap). That failed our check, as it did no better between like cases than predicting no change. On Si its +1/0 levels were on average 0.31 eV too low (28%), and its 0/−1 levels 0.13 eV too high (12%). On SiC those of a C adatom over a second-layer C, which may not be the measured centre, were 2.01 eV too high (62%). Against 46 measured levels of main-group defects in bulk crystals, placed in the middle of such stacks' channels, HSE06 gave a value for 43, and was 0.13 eV off on average (7% of the gap). That missed our marks, but beat predicting no change between like cases. Against 24 measured levels of transition metals placed likewise, HSE06 was 0.18 eV off on average (13% of the gap). That passed our check. Against 7 measured valence offsets of heterojunctions, HSE06 was 0.12 eV off on average (23% of their size). That missed our marks, but beat predicting no change between like cases. HSE06's isotropic hyperfine couplings were a median of 22% from 9 measured ones. That missed our marks, but beat predicting no change between like cases. A 4×4 k-mesh moved r²SCAN's formation energies of seven defects by up to 0.03 eV (about 1%) in a stack on Si that is 12 Å wide, and a Si vacancy's by 0.18 eV (about 5%) in one of 11 Å. The search for forms had one round unless the method says two, and it can miss a lower one, above all in a glass. After one round, a harder search put some charge over 0.1 eV lower in r²SCAN in 18 of 70 random defects, by 0.55 eV on average (19% of those formation energies) and up to 1.3. After two, a third round did so in 8 of 50 others, by 0.47 eV on average (23% of those formation energies) and up to 1.0. A state with fewer than two unpaired electrons had our DFT code's light search for lower electronic states, and its standard one lowered none of 180 such states. In 139 defects, VASP's r²SCAN levels on the same structures differed by 0.02 eV on average (0.8% of the first layer's HSE06 gap).", "notes": ["In HSE06's charge +4, +3 and +2 a neighbouring N has moved into the vacant site and left its own, which makes another defect. So a level between such a charge and another joins two different defects.", "HSE06's charge +1 has opposed spins, and is a broken-symmetry state.", "At a level outside the gap of GaN, one of the two charges would in time give its carrier to those bands. It stays at the defect here, since this thin cell's gap is wider or its own atoms hold it."], "conventions": "Edges, levels and orbitals count from each functional's own valence edge of GaN, where that layer comes nearest to the defect. A formation energy has the Fermi level there, and exchanges atoms with α-Ga. A solid element has its r²SCAN structure, a dense k-mesh, and no spin unless it's Cr, Mn, Fe, Co or Ni. A hybrid's energy for a metal is a doubtful zero, as the program often warned there of an unstable state, and its search lowered Co and Ni by 0.1 to 0.3 eV an atom. Atoms keep their numbers in the clean stack. The near atoms' places count from the defect's centre, with z across the layers. Each is at its periodic image nearest that, so a bond may cross the cell's edge. An IAO charge is an atom's charge in our DFT code's intrinsic atomic orbitals. A distortion includes any shift of whole layers against each other, which so small a cell can exaggerate.", "the_site_in_the_clean_stack_in_HSE06": {"atoms": [{"atom": "Ga182", "bonds_angstrom": ["N 1.945", "N 1.956", "N 1.956", "N 1.957"], "bond_angles_degrees": [108.3, 108.8, 108.8, 109.4, 109.4, 112.0], "iao_charge": 0.85}], "distances_between_its_neighbours_angstrom": [3.16, 3.18, 3.18, 3.18, 3.18, 3.24]}, "band_edges_eV": {"HSE06": {"GaN": {"valence": 0.0, "conduction": 3.21}, "Al₀.₂₅Ga₀.₇₅N": {"valence": -0.2, "conduction": 3.51}}, "HISS": {"GaN": {"valence": 0.0, "conduction": 4.06}, "Al₀.₂₅Ga₀.₇₅N": {"valence": -0.22, "conduction": 4.37}}, "TASK": {"GaN": {"valence": 0.0, "conduction": 3.11}, "Al₀.₂₅Ga₀.₇₅N": {"valence": -0.21, "conduction": 3.47}}, "r²SCAN": {"GaN": {"valence": 0.0, "conduction": 2.36}, "Al₀.₂₅Ga₀.₇₅N": {"valence": -0.2, "conduction": 2.7}}, "G₀W₀ from HSE06, in the bulk crystal, on HSE06's scale, with no like correction to the defect's levels": {"known_error": "G₀W₀'s edges aren't shown to be better than the hybrids'. It has no vertex terms or vibrations, its gap of Si is 1.41 eV, or 26% over the 1.12 measured at room temperature, and a start from r²SCAN made seven crystals' gaps 6 to 15% narrower.", "GaN": {"valence": -0.8, "conduction": 3.11}, "Al₀.₂₅Ga₀.₇₅N": {"valence": -1.03, "conduction": 3.45}}}, "lowest held charges as the Fermi level rises through the gap of GaN": {"HSE06": ["+3", "0", "−1", "−2", "−3"], "HISS": ["+4", "+3", "+1", "0", "−1", "−2", "−3"], "TASK": ["+3", "0", "−1", "−2", "−3"], "r²SCAN": ["+3", "0", "−1", "−2", "−3"]}, "charge_transition_levels": [{"charges": "+4/+3", "eV": {"HSE06": -0.01, "HISS": 0.43, "TASK": -0.56}, "against GaN": {"under the valence edge": ["HSE06", "TASK"], "in the gap": ["HISS"]}, "in_HSE06": {"both_charges_can_be_the_lowest": true, "mass_weighted_distortion_angstrom_root_u": 1.9, "from the edges of GaN, eV": {"over_valence": -0.01, "under_conduction": 3.22}, "from the edges of Al₀.₂₅Ga₀.₇₅N, eV": {"over_valence": 0.19, "under_conduction": 3.52}, "at the fixed atoms of charge +4": {"vertical_level_eV": 0.71, "relaxation_energy_eV": 0.72}, "eV in a cell of twice the area": 0.02}}, {"charges": "+3/+2", "eV": {"HSE06": 1.0, "HISS": 1.34, "TASK": 0.47, "r²SCAN": 0.39}, "against GaN": {"in the gap": ["HSE06", "HISS", "TASK", "r²SCAN"]}, "in_HSE06": {"both_charges_can_be_the_lowest": false, "mass_weighted_distortion_angstrom_root_u": 4.2, "note": "The two charges differ in their bonds, so the distortion and any relaxation energy include that rebonding, which may have a barrier.", "from the edges of GaN, eV": {"over_valence": 1.0, "under_conduction": 2.21}, "from the edges of Al₀.₂₅Ga₀.₇₅N, eV": {"over_valence": 1.2, "under_conduction": 2.51}, "at the fixed atoms of charge +3": {"vertical_level_eV": 2.05, "relaxation_energy_eV": 1.05}, "at the fixed atoms of charge +2": {"vertical_level_eV": -0.11, "relaxation_energy_eV": 1.11}, "eV in a cell of twice the area": 0.98}}, {"charges": "+3/0", "eV": {"HSE06": 0.85, "HISS": 1.11, "TASK": 0.12, "r²SCAN": 0.1}, "against GaN": {"in the gap": ["HSE06", "HISS", "TASK", "r²SCAN"]}, "in_HSE06": {"both_charges_can_be_the_lowest": true, "mass_weighted_distortion_angstrom_root_u": 11.5, "note": "The two charges differ in their bonds, so the distortion and any relaxation energy include that rebonding, which may have a barrier.", "from the edges of GaN, eV": {"over_valence": 0.85, "under_conduction": 2.36}, "from the edges of Al₀.₂₅Ga₀.₇₅N, eV": {"over_valence": 1.05, "under_conduction": 2.67}, "eV in a cell of twice the area": 0.8}}, {"charges": "+2/+1", "eV": {"HSE06": 0.86, "HISS": 0.56, "TASK": -0.11, "r²SCAN": -0.1}, "against GaN": {"in the gap": ["HSE06", "HISS"], "under the valence edge": ["TASK", "r²SCAN"]}, "in_HSE06": {"both_charges_can_be_the_lowest": false, "mass_weighted_distortion_angstrom_root_u": 10.9, "note": "The two charges differ in their bonds, so the distortion and any relaxation energy include that rebonding, which may have a barrier.", "from the edges of GaN, eV": {"over_valence": 0.86, "under_conduction": 2.35}, "from the edges of Al₀.₂₅Ga₀.₇₅N, eV": {"over_valence": 1.06, "under_conduction": 2.66}, "at the fixed atoms of charge +2": {"vertical_level_eV": 2.51, "relaxation_energy_eV": 1.66}, "eV in a cell of twice the area": 0.74}}, {"charges": "+1/0", "eV": {"HSE06": 0.68, "HISS": 1.42, "TASK": 0.01, "r²SCAN": 0.01}, "against GaN": {"in the gap": ["HSE06", "HISS", "TASK", "r²SCAN"]}, "in_HSE06": {"both_charges_can_be_the_lowest": false, "mass_weighted_distortion_angstrom_root_u": 1.5, "from the edges of GaN, eV": {"over_valence": 0.68, "under_conduction": 2.53}, "from the edges of Al₀.₂₅Ga₀.₇₅N, eV": {"over_valence": 0.88, "under_conduction": 2.83}, "at the fixed atoms of charge +1": {"vertical_level_eV": 1.04, "relaxation_energy_eV": 0.36}, "at the fixed atoms of charge 0": {"vertical_level_eV": 0.33, "relaxation_energy_eV": 0.35}, "eV in a cell of twice the area": 0.68}}, {"charges": "0/−1", "eV": {"HSE06": 1.38, "HISS": 1.66, "TASK": 0.87, "r²SCAN": 0.92}, "against GaN": {"in the gap": ["HSE06", "HISS", "TASK", "r²SCAN"]}, "in_HSE06": {"both_charges_can_be_the_lowest": true, "mass_weighted_distortion_angstrom_root_u": 1.9, "from the edges of GaN, eV": {"over_valence": 1.38, "under_conduction": 1.83}, "from the edges of Al₀.₂₅Ga₀.₇₅N, eV": {"over_valence": 1.59, "under_conduction": 2.13}, "at the fixed atoms of charge 0": {"vertical_level_eV": 1.98, "relaxation_energy_eV": 0.6}, "at the fixed atoms of charge −1": {"vertical_level_eV": 0.86, "relaxation_energy_eV": 0.52}, "eV in a cell of twice the area": 1.37}}, {"charges": "−1/−2", "eV": {"HSE06": 1.73, "HISS": 2.17, "TASK": 1.24, "r²SCAN": 1.28}, "against GaN": {"in the gap": ["HSE06", "HISS", "TASK", "r²SCAN"]}, "in_HSE06": {"both_charges_can_be_the_lowest": true, "mass_weighted_distortion_angstrom_root_u": 1.6, "from the edges of GaN, eV": {"over_valence": 1.73, "under_conduction": 1.48}, "from the edges of Al₀.₂₅Ga₀.₇₅N, eV": {"over_valence": 1.93, "under_conduction": 1.78}, "at the fixed atoms of charge −1": {"vertical_level_eV": 2.36, "relaxation_energy_eV": 0.63}, "at the fixed atoms of charge −2": {"vertical_level_eV": 1.2, "relaxation_energy_eV": 0.53}, "eV in a cell of twice the area": 1.77}}, {"charges": "−2/−3", "eV": {"HSE06": 2.23, "HISS": 2.72, "TASK": 1.73, "r²SCAN": 1.74}, "against GaN": {"in the gap": ["HSE06", "HISS", "TASK", "r²SCAN"]}, "in_HSE06": {"both_charges_can_be_the_lowest": true, "mass_weighted_distortion_angstrom_root_u": 1.8, "from the edges of GaN, eV": {"over_valence": 2.23, "under_conduction": 0.98}, "from the edges of Al₀.₂₅Ga₀.₇₅N, eV": {"over_valence": 2.43, "under_conduction": 1.29}, "at the fixed atoms of charge −2": {"vertical_level_eV": 2.93, "relaxation_energy_eV": 0.7}, "at the fixed atoms of charge −3": {"vertical_level_eV": 1.66, "relaxation_energy_eV": 0.56}, "eV in a cell of twice the area": 2.22}}], "U = E(q+1) + E(q−1) − 2E(q), in eV, by q": {"+3": {"HSE06": 1.01, "HISS": 0.91, "TASK": 1.03}, "+2": {"HSE06": -0.15, "HISS": -0.78, "TASK": -0.58, "r²SCAN": -0.49}, "+1": {"HSE06": -0.18, "HISS": 0.86, "TASK": 0.12, "r²SCAN": 0.11}, "0": {"HSE06": 0.71, "HISS": 0.24, "TASK": 0.86, "r²SCAN": 0.91}, "−1": {"HSE06": 0.35, "HISS": 0.51, "TASK": 0.37, "r²SCAN": 0.36}, "−2": {"HSE06": 0.5, "HISS": 0.54, "TASK": 0.5, "r²SCAN": 0.46}}, "charge_states": [{"charge": "+4", "formation_energy_eV": {"HSE06": 5.29, "HISS": 4.35}, "in_HSE06": {"net_spin_moment_mu_B": 1, "atoms": [{"atom": "N162", "bonds_angstrom": {"N198": 1.263, "N170": 1.392}, "bond_angles_degrees": [120.7], "iao_charge": 0.07, "iao_charge_in_the_clean_stack": -0.86}, {"atom": "N170", "bonds_angstrom": {"N162": 1.392, "Al178": 2.006, "Ga189": 2.079, "Ga154": 2.155}, "bond_angles_degrees": [100.0, 100.7, 103.0, 108.5, 119.0, 123.7], "iao_charge": -0.56, "iao_charge_in_the_clean_stack": -0.91}, {"atom": "N175", "bonds_angstrom": {"Al179": 1.88, "Ga188": 1.937, "Ga159": 1.956}, "bond_angles_degrees": [113.6, 114.9, 119.2], "iao_charge": -0.63, "iao_charge_in_the_clean_stack": -0.91}, {"atom": "N198", "bonds_angstrom": {"N162": 1.263, "Ga218": 2.049, "Al210": 2.092}, "bond_angles_degrees": [109.6, 117.4, 119.2], "iao_charge": -0.39, "iao_charge_in_the_clean_stack": -0.91}, {"atom": "Ga146", "bonds_angstrom": {"N142": 1.865, "N134": 1.865, "N138": 1.868}, "bond_angles_degrees": [119.1, 119.3, 120.1], "iao_charge": 0.9, "iao_charge_in_the_clean_stack": 0.85}, {"atom": "Ga186", "bonds_angstrom": {"N166": 1.867, "N173": 1.872, "N202": 1.874}, "bond_angles_degrees": [115.6, 115.8, 121.8], "iao_charge": 0.89, "iao_charge_in_the_clean_stack": 0.85}, {"atom": "Ga190", "bonds_angstrom": {"N167": 1.866, "N169": 1.87, "N206": 1.876}, "bond_angles_degrees": [116.1, 116.7, 122.0], "iao_charge": 0.91, "iao_charge_in_the_clean_stack": 0.85}, {"atom": "Ga223", "bonds_angstrom": {"N239": 1.869, "N204": 1.872, "N195": 1.88}, "bond_angles_degrees": [116.7, 117.1, 118.6], "iao_charge": 0.9, "iao_charge_in_the_clean_stack": 0.85}], "distances_across_the_defect_angstrom": {"N162–N198": 1.26, "N162–N170": 1.39, "N170–N198": 2.31, "N162–N175": 2.94, "N175–N198": 3.39, "N170–N175": 3.4}, "new_bonds_angstrom": {"N162–N170": 1.39, "N162–N198": 1.26}, "broken_bonds_angstrom": {"Ga146–N162": 3.76, "N162–Ga186": 3.04, "N162–Ga190": 3.81, "N198–Ga223": 2.93}, "largest_move_of_a_host_atom_angstrom": {"within 5 Å": 1.99, "beyond": 0.12}, "hirshfeld_spins": {"N175": 0.75}, "hyperfine_couplings_MHz": [{"atom": "Ga188", "isotope": "Ga-69", "isotropic": -110.5, "principal_values": [-112.3, -110.6, -108.6]}, {"atom": "N175", "isotope": "N-14", "isotropic": 30.4, "principal_values": [-8.7, -8.1, 108.0]}, {"atom": "Ga159", "isotope": "Ga-69", "isotropic": -95.4, "principal_values": [-101.0, -96.7, -88.4]}, {"atom": "Al179", "isotope": "Al-27", "isotropic": -31.4, "principal_values": [-33.0, -32.3, -28.8]}], "localised_orbitals": [{"eV": 0.59, "spin": "down", "filling": 0.0, "share_on_the_near_atoms": 0.83, "largest_shares": {"N175": 0.66}}, {"eV": 1.44, "spin": "up", "filling": 0.0, "share_on_the_near_atoms": 0.81, "largest_shares": {"N162": 0.3, "N198": 0.22, "N170": 0.07, "Ga223": 0.06}}, {"eV": 1.47, "spin": "down", "filling": 0.0, "share_on_the_near_atoms": 0.8, "largest_shares": {"N162": 0.29, "N198": 0.2, "N170": 0.07, "Ga223": 0.06}}], "included_correction_for_periodic_images_eV": 1.41, "near_atoms_angstrom": {"N162": [0.2, -0.65, 0.21], "N198": [0.14, -0.47, 1.45], "N170": [1.42, -0.92, -0.41], "N175": [-0.03, 2.13, -0.71], "Al210": [-1.62, -0.99, 2.47], "Ga154": [1.52, -0.91, -2.56], "Ga189": [3.19, 0.04, 0.07], "N134": [-0.02, 0.03, -3.2], "Ga188": [1.65, 2.79, 0.0], "Al179": [-1.65, 2.8, -0.01], "Ga159": [-0.02, 1.88, -2.65], "Ga218": [1.76, -1.02, 2.57], "Al178": [1.61, -2.87, 0.04], "Ga223": [0.02, 2.19, 2.66], "Ga186": [-1.58, -3.12, 0.09], "Ga190": [-3.51, 0.19, 0.08], "Ga146": [-1.62, -0.91, -3.08], "N206": [-3.12, -0.02, 1.9], "N195": [-1.59, 2.76, 1.87], "N202": [-1.59, -2.78, 1.94], "N167": [-3.17, 1.88, -0.64], "N166": [0.04, -3.69, -0.63], "N204": [1.63, 2.8, 1.95], "N138": [-1.6, -2.77, -3.21], "N142": [-3.23, 0.02, -3.21], "N239": [-0.01, 1.86, 4.5], "N173": [-3.22, -3.64, -0.64], "N169": [-4.8, -0.95, -0.64]}}, "change of HSE06's formation energy in a cell of twice the area, eV": 0.11}, {"charge": "+3", "formation_energy_eV": {"HSE06": 5.28, "HISS": 4.78, "r²SCAN": 7.11}, "in_HSE06": {"net_spin_moment_mu_B": 0, "atoms": [{"atom": "N162", "bonds_angstrom": {"N198": 1.263, "N170": 1.396}, "bond_angles_degrees": [120.5], "iao_charge": 0.1, "iao_charge_in_the_clean_stack": -0.86}, {"atom": "N170", "bonds_angstrom": {"N162": 1.396, "Al178": 1.991, "Ga189": 2.076, "Ga154": 2.151}, "bond_angles_degrees": [99.1, 100.2, 103.5, 109.4, 118.8, 124.2], "iao_charge": -0.56, "iao_charge_in_the_clean_stack": -0.91}, {"atom": "N175", "bonds_angstrom": {"Al179": 1.802, "Ga188": 1.864, "Ga159": 1.874}, "bond_angles_degrees": [109.8, 111.6, 116.2], "iao_charge": -1.0, "iao_charge_in_the_clean_stack": -0.91}, {"atom": "N198", "bonds_angstrom": {"N162": 1.263, "Ga218": 2.033, "Al210": 2.061}, "bond_angles_degrees": [110.9, 117.0, 118.4], "iao_charge": -0.39, "iao_charge_in_the_clean_stack": -0.91}, {"atom": "Ga146", "bonds_angstrom": {"N134": 1.859, "N142": 1.869, "N138": 1.874}, "bond_angles_degrees": [119.2, 119.2, 119.4], "iao_charge": 0.9, "iao_charge_in_the_clean_stack": 0.85}, {"atom": "Ga186", "bonds_angstrom": {"N166": 1.864, "N173": 1.874, "N202": 1.878}, "bond_angles_degrees": [114.9, 116.0, 121.9], "iao_charge": 0.89, "iao_charge_in_the_clean_stack": 0.85}, {"atom": "Ga190", "bonds_angstrom": {"N167": 1.861, "N169": 1.877, "N206": 1.88}, "bond_angles_degrees": [115.7, 116.5, 122.1], "iao_charge": 0.91, "iao_charge_in_the_clean_stack": 0.85}, {"atom": "Ga223", "bonds_angstrom": {"N204": 1.868, "N195": 1.877, "N239": 1.886}, "bond_angles_degrees": [115.8, 116.2, 119.4], "iao_charge": 0.91, "iao_charge_in_the_clean_stack": 0.85}], "distances_across_the_defect_angstrom": {"N162–N198": 1.26, "N162–N170": 1.4, "N170–N198": 2.31, "N162–N175": 2.84, "N175–N198": 3.28, "N170–N175": 3.29}, "new_bonds_angstrom": {"N162–N170": 1.4, "N162–N198": 1.26}, "broken_bonds_angstrom": {"Ga146–N162": 3.74, "N162–Ga186": 2.99, "N162–Ga190": 3.79, "N198–Ga223": 2.93}, "largest_move_of_a_host_atom_angstrom": {"within 5 Å": 1.99, "beyond": 0.1}, "localised_orbitals": [{"eV": -0.48, "spin": "both", "filling": 1.0, "share_on_the_near_atoms": 0.65, "largest_shares": {"N175": 0.52}}, {"eV": 1.86, "spin": "both", "filling": 0.0, "share_on_the_near_atoms": 0.79, "largest_shares": {"N162": 0.29, "N198": 0.2, "N170": 0.07, "Ga223": 0.06}}, {"eV": 2.2, "spin": "both", "filling": 0.0, "share_on_the_near_atoms": 0.61, "largest_shares": {"Ga190": 0.18, "Ga186": 0.11, "N162": 0.1, "Ga146": 0.1}}], "included_correction_for_periodic_images_eV": 0.76, "near_atoms_angstrom": {"N162": [0.19, -0.7, 0.22], "N198": [0.13, -0.5, 1.47], "N170": [1.41, -0.94, -0.4], "N175": [-0.04, 2.0, -0.65], "Ga154": [1.51, -0.9, -2.55], "Al210": [-1.61, -0.99, 2.46], "Ga188": [1.55, 2.74, -0.04], "Ga159": [-0.02, 1.89, -2.52], "Al179": [-1.56, 2.76, -0.05], "Ga189": [3.18, 0.05, 0.06], "N134": [-0.02, 0.04, -3.21], "Ga218": [1.76, -1.02, 2.56], "Al178": [1.61, -2.87, 0.04], "Ga223": [0.02, 2.18, 2.63], "Ga186": [-1.57, -3.11, 0.09], "Ga190": [-3.5, 0.21, 0.07], "Ga146": [-1.61, -0.9, -3.05], "N206": [-3.12, -0.02, 1.9], "N195": [-1.6, 2.77, 1.87], "N202": [-1.59, -2.79, 1.94], "N166": [0.05, -3.7, -0.62], "N167": [-3.17, 1.89, -0.64], "N204": [1.64, 2.81, 1.94], "N138": [-1.6, -2.76, -3.2], "N142": [-3.23, 0.02, -3.21], "N239": [-0.01, 1.86, 4.49], "N173": [-3.22, -3.63, -0.63], "N169": [-4.8, -0.94, -0.63]}}, "change of HSE06's formation energy in a cell of twice the area, eV": 0.14, "higher_forms_without_the_electronic_search": {"HSE06": [{"eV_higher": 0.03, "net_spin_moment_mu_B": 0, "new_bonds_angstrom": {"N162–N198": 1.26, "N162–Al210": 2.06, "N162–Ga223": 2.03, "N175–N198": 1.4}, "broken_bonds_angstrom": {"Ga146–N162": 4.85, "N162–Ga186": 3.92, "N162–Ga190": 3.4, "N198–Al210": 2.88, "N198–Ga218": 3.77, "N198–Ga223": 2.84}}], "r²SCAN": [{"eV_higher": 0.27, "net_spin_moment_mu_B": 0, "new_bonds_angstrom": {"N162–N170": 1.57, "N162–N175": 1.58, "N162–N198": 1.58}, "broken_bonds_angstrom": {"Ga146–N162": 3.67, "N162–Ga186": 3.6, "N162–Ga190": 3.6}}, {"eV_higher": 0.33, "net_spin_moment_mu_B": 0, "new_bonds_angstrom": {"N162–N198": 1.2}, "broken_bonds_angstrom": {"Ga146–N162": 3.84, "N162–Ga186": 3.35, "N162–Ga190": 3.34}}]}}, {"charge": "+2", "formation_energy_eV": {"HSE06": 6.28, "HISS": 6.12, "r²SCAN": 7.5}, "in_HSE06": {"net_spin_moment_mu_B": 1, "atoms": [{"atom": "N162", "bonds_angstrom": {"N198": 1.428, "N170": 1.447}, "bond_angles_degrees": [119.2], "iao_charge": -0.05, "iao_charge_in_the_clean_stack": -0.86}, {"atom": "N170", "bonds_angstrom": {"N162": 1.447, "Al178": 1.954, "Ga189": 2.041, "Ga154": 2.146}, "bond_angles_degrees": [99.0, 100.9, 102.5, 109.5, 118.8, 124.2], "iao_charge": -0.57, "iao_charge_in_the_clean_stack": -0.91}, {"atom": "N175", "bonds_angstrom": {"Al179": 1.8, "Ga159": 1.862, "Ga188": 1.866}, "bond_angles_degrees": [110.8, 112.4, 117.1], "iao_charge": -0.99, "iao_charge_in_the_clean_stack": -0.91}, {"atom": "N198", "bonds_angstrom": {"N162": 1.428, "Al210": 1.989, "Ga218": 1.99, "Ga223": 2.199}, "bond_angles_degrees": [100.1, 103.1, 107.6, 109.2, 109.4, 126.4], "iao_charge": -0.56, "iao_charge_in_the_clean_stack": -0.91}, {"atom": "Ga146", "bonds_angstrom": {"N134": 1.858, "N142": 1.87, "N138": 1.874}, "bond_angles_degrees": [118.9, 119.1, 119.3], "iao_charge": 0.9, "iao_charge_in_the_clean_stack": 0.85}, {"atom": "Ga186", "bonds_angstrom": {"N166": 1.867, "N202": 1.874, "N173": 1.895}, "bond_angles_degrees": [114.1, 116.6, 119.7], "iao_charge": 0.88, "iao_charge_in_the_clean_stack": 0.85}, {"atom": "Ga190", "bonds_angstrom": {"N167": 1.867, "N206": 1.877, "N169": 1.884}, "bond_angles_degrees": [115.5, 117.7, 120.8], "iao_charge": 0.9, "iao_charge_in_the_clean_stack": 0.85}], "distances_across_the_defect_angstrom": {"N162–N198": 1.43, "N162–N170": 1.45, "N170–N198": 2.48, "N162–N175": 2.84, "N175–N198": 3.26, "N170–N175": 3.3}, "new_bonds_angstrom": {"N162–N170": 1.45, "N162–N198": 1.43}, "broken_bonds_angstrom": {"Ga146–N162": 3.75, "N162–Ga186": 2.94, "N162–Ga190": 3.7}, "largest_move_of_a_host_atom_angstrom": {"within 5 Å": 1.97, "beyond": 0.1}, "hirshfeld_spins": {"N162": 0.58, "N170": 0.1, "N198": 0.09}, "hyperfine_couplings_MHz": [{"atom": "Ga223", "isotope": "Ga-69", "isotropic": 182.6, "principal_values": [168.1, 168.4, 211.3]}, {"atom": "N162", "isotope": "N-14", "isotropic": 54.7, "principal_values": [16.5, 16.8, 130.6]}, {"atom": "Al178", "isotope": "Al-27", "isotropic": 50.3, "principal_values": [46.6, 47.1, 57.2]}, {"atom": "N170", "isotope": "N-14", "isotropic": 0.6, "principal_values": [-4.6, -3.8, 10.1]}], "localised_orbitals": [{"eV": -0.29, "spin": "up", "filling": 1.0, "share_on_the_near_atoms": 0.53, "largest_shares": {"N175": 0.25, "N162": 0.08, "N198": 0.07, "N170": 0.05}}, {"eV": -0.1, "spin": "down", "filling": 1.0, "share_on_the_near_atoms": 0.76, "largest_shares": {"N175": 0.59}}, {"eV": 0.07, "spin": "up", "filling": 1.0, "share_on_the_near_atoms": 0.82, "largest_shares": {"N175": 0.28, "N162": 0.26, "N198": 0.08, "N170": 0.08}}, {"eV": 2.37, "spin": "up", "filling": 0.0, "share_on_the_near_atoms": 0.58, "largest_shares": {"Ga190": 0.19, "Ga186": 0.16, "Ga146": 0.12, "N162": 0.06}}, {"eV": 2.39, "spin": "down", "filling": 0.0, "share_on_the_near_atoms": 0.59, "largest_shares": {"Ga190": 0.17, "Ga186": 0.16, "Ga146": 0.11, "N162": 0.08}}, {"eV": 2.78, "spin": "down", "filling": 0.0, "share_on_the_near_atoms": 0.84, "largest_shares": {"N162": 0.45, "N170": 0.08, "N198": 0.07}}], "included_correction_for_periodic_images_eV": 0.33, "near_atoms_angstrom": {"N162": [0.12, -0.62, 0.29], "N198": [0.11, -0.23, 1.66], "N170": [1.39, -0.91, -0.35], "N175": [-0.04, 2.05, -0.66], "Ga154": [1.5, -0.88, -2.49], "Ga223": [0.04, 1.83, 2.43], "Al210": [-1.55, -0.96, 2.48], "Ga189": [3.13, 0.06, 0.07], "Ga159": [-0.02, 1.91, -2.52], "Ga188": [1.56, 2.76, -0.04], "Al179": [-1.56, 2.77, -0.04], "N134": [-0.02, 0.06, -3.21], "Al178": [1.58, -2.81, 0.06], "Ga218": [1.7, -1.0, 2.58], "Ga186": [-1.55, -3.04, 0.1], "Ga190": [-3.48, 0.21, 0.09], "Ga146": [-1.61, -0.88, -3.03], "N206": [-3.11, -0.03, 1.91], "N166": [0.05, -3.68, -0.62], "N202": [-1.58, -2.77, 1.96], "N167": [-3.17, 1.9, -0.64], "N138": [-1.6, -2.75, -3.2], "N142": [-3.23, 0.03, -3.21], "N173": [-3.2, -3.6, -0.62], "N169": [-4.8, -0.93, -0.63]}}, "change of HSE06's formation energy in a cell of twice the area, eV": 0.12, "higher_forms_without_the_electronic_search": {"r²SCAN": [{"eV_higher": 0.24, "net_spin_moment_mu_B": 1, "new_bonds_angstrom": {"N162–N170": 1.45, "N162–N175": 1.45, "N162–N198": 1.46}, "broken_bonds_angstrom": {"Ga146–N162": 3.57, "N162–Ga186": 3.56, "N162–Ga190": 3.55}}, {"eV_higher": 0.3, "net_spin_moment_mu_B": 1, "new_bonds_angstrom": {"N162–N198": 1.21}, "broken_bonds_angstrom": {"Ga146–N162": 3.68, "N162–Ga186": 3.17, "N162–Ga190": 3.17}}]}}, {"charge": "+1", "formation_energy_eV": {"HSE06": 7.14, "HISS": 6.68, "r²SCAN": 7.4}, "in_HSE06": {"net_spin_moment_mu_B": 0, "atoms": [{"atom": "N162", "bonds_angstrom": {"Ga186": 1.935, "Ga190": 1.936, "Ga146": 1.946}, "bond_angles_degrees": [115.0, 115.1, 116.3], "iao_charge": -0.58, "iao_charge_in_the_clean_stack": -0.86}, {"atom": "N170", "bonds_angstrom": {"Al178": 1.897, "Ga189": 1.941, "Ga154": 1.952}, "bond_angles_degrees": [113.6, 115.8, 118.2], "iao_charge": -0.63, "iao_charge_in_the_clean_stack": -0.91}, {"atom": "N175", "bonds_angstrom": {"Al179": 1.898, "Ga188": 1.941, "Ga159": 1.954}, "bond_angles_degrees": [113.6, 115.7, 118.4], "iao_charge": -0.63, "iao_charge_in_the_clean_stack": -0.91}, {"atom": "N198", "bonds_angstrom": {"Al210": 1.904, "Ga223": 1.951, "Ga218": 1.952}, "bond_angles_degrees": [114.9, 116.9, 117.0], "iao_charge": -0.63, "iao_charge_in_the_clean_stack": -0.91}], "distances_across_the_defect_angstrom": {"N162–N198": 3.55, "N175–N198": 3.59, "N170–N198": 3.6, "N162–N170": 3.61, "N162–N175": 3.61, "N170–N175": 3.69}, "largest_move_of_a_host_atom_angstrom": {"within 5 Å": 0.27, "beyond": 0.03}, "hirshfeld_spins": {"N162": 0.76, "N175": 0.75, "N170": -0.75, "N198": -0.74}, "localised_orbitals": [{"eV": 1.24, "spin": "up", "filling": 0.0, "share_on_the_near_atoms": 0.81, "largest_shares": {"N170": 0.34, "N198": 0.34}}, {"eV": 1.27, "spin": "down", "filling": 0.0, "share_on_the_near_atoms": 0.82, "largest_shares": {"N175": 0.4, "N162": 0.3}}, {"eV": 1.73, "spin": "up", "filling": 0.0, "share_on_the_near_atoms": 0.82, "largest_shares": {"N170": 0.37, "N198": 0.36}}], "included_correction_for_periodic_images_eV": 0.1, "near_atoms_angstrom": {"N162": [-1.79, -1.04, -0.71], "N198": [-0.04, -0.02, 2.2], "N175": [-0.03, 2.11, -0.7], "N170": [1.82, -1.09, -0.7], "Ga218": [1.64, -0.95, 2.57], "Ga223": [-0.01, 1.9, 2.58], "N134": [0.01, 0.0, -3.2], "Al210": [-1.65, -0.95, 2.58], "Ga159": [0.0, 1.85, -2.63], "Ga146": [-1.59, -0.92, -2.65], "Ga154": [1.6, -0.93, -2.64], "Ga190": [-3.22, 0.03, 0.03], "Ga186": [-1.58, -2.81, 0.03], "Ga188": [1.64, 2.78, 0.02], "Ga189": [3.23, 0.03, 0.02], "Al179": [-1.65, 2.79, 0.01], "Al178": [1.6, -2.83, 0.01]}}, "change of HSE06's formation energy in a cell of twice the area, eV": 0.0, "higher_forms_without_the_electronic_search": {"HSE06": [{"eV_higher": 0.06, "net_spin_moment_mu_B": 4}], "r²SCAN": [{"eV_higher": 0.07, "net_spin_moment_mu_B": 4}, {"eV_higher": 0.65, "net_spin_moment_mu_B": 0, "new_bonds_angstrom": {"N162–N175": 1.41, "N162–N198": 1.37}, "broken_bonds_angstrom": {"Ga146–N162": 3.4, "N162–Ga186": 3.4, "N162–Ga190": 3.04}}, {"eV_higher": 0.71, "net_spin_moment_mu_B": 0, "new_bonds_angstrom": {"N162–N198": 1.21}, "broken_bonds_angstrom": {"Ga146–N162": 3.52, "N162–Ga186": 3.1, "N162–Ga190": 3.1}}, {"eV_higher": 0.9, "net_spin_moment_mu_B": 2, "new_bonds_angstrom": {"N162–N170": 1.46, "N162–N198": 1.45}, "broken_bonds_angstrom": {"Ga146–N162": 3.49, "N162–Ga186": 2.84, "N162–Ga190": 3.48}}, {"eV_higher": 0.93, "net_spin_moment_mu_B": 0, "new_bonds_angstrom": {"Ga154–Ga189": 2.82, "N162–N170": 1.4, "N170–N198": 1.39}, "broken_bonds_angstrom": {"Ga154–N170": 3.4, "N170–Al178": 3.2, "N170–Ga189": 3.4}}, {"eV_higher": 1.3, "net_spin_moment_mu_B": 0}, {"eV_higher": 2.28, "net_spin_moment_mu_B": 0, "new_bonds_angstrom": {"N162–N169": 1.69}, "broken_bonds_angstrom": {"N169–Ga181": 2.99}}]}}, {"charge": "0", "formation_energy_eV": {"HSE06": 7.82, "HISS": 8.1, "r²SCAN": 7.41}, "in_HSE06": {"net_spin_moment_mu_B": 3, "atoms": [{"atom": "N162", "bonds_angstrom": {"Ga190": 1.916, "Ga186": 1.917, "Ga146": 1.923}, "bond_angles_degrees": [114.1, 114.1, 115.4], "iao_charge": -0.65, "iao_charge_in_the_clean_stack": -0.86}, {"atom": "N170", "bonds_angstrom": {"Al178": 1.876, "Ga189": 1.921, "Ga154": 1.928}, "bond_angles_degrees": [112.7, 114.9, 117.4], "iao_charge": -0.71, "iao_charge_in_the_clean_stack": -0.91}, {"atom": "N175", "bonds_angstrom": {"Al179": 1.876, "Ga188": 1.922, "Ga159": 1.929}, "bond_angles_degrees": [112.7, 114.9, 117.5], "iao_charge": -0.7, "iao_charge_in_the_clean_stack": -0.91}, {"atom": "N198", "bonds_angstrom": {"Al210": 1.876, "Ga218": 1.923, "Ga223": 1.924}, "bond_angles_degrees": [114.0, 115.9, 116.0], "iao_charge": -0.73, "iao_charge_in_the_clean_stack": -0.91}], "distances_across_the_defect_angstrom": {"N162–N198": 3.44, "N170–N198": 3.49, "N175–N198": 3.49, "N162–N170": 3.51, "N162–N175": 3.52, "N170–N175": 3.6}, "largest_move_of_a_host_atom_angstrom": {"within 5 Å": 0.21, "beyond": 0.02}, "hirshfeld_spins": {"N162": 0.62, "N175": 0.61, "N170": 0.61, "N198": 0.56}, "hyperfine_couplings_MHz": [{"atom": "N162", "isotope": "N-14", "isotropic": 13.0, "principal_values": [2.1, 2.1, 34.8]}, {"atom": "N175", "isotope": "N-14", "isotropic": 11.6, "principal_values": [0.7, 0.9, 33.1]}, {"atom": "N170", "isotope": "N-14", "isotropic": 11.6, "principal_values": [0.9, 1.0, 32.9]}, {"atom": "N198", "isotope": "N-14", "isotropic": 11.9, "principal_values": [2.0, 2.1, 31.7]}], "localised_orbitals": [{"eV": 0.47, "spin": "down", "filling": 1.0, "share_on_the_near_atoms": 0.77, "largest_shares": {"N198": 0.2, "N170": 0.16, "N175": 0.15, "N162": 0.15}}, {"eV": 1.8, "spin": "down", "filling": 0.0, "share_on_the_near_atoms": 0.83, "largest_shares": {"N170": 0.35, "N175": 0.18, "N198": 0.14, "N162": 0.06}}, {"eV": 1.83, "spin": "down", "filling": 0.0, "share_on_the_near_atoms": 0.83, "largest_shares": {"N198": 0.32, "N175": 0.31, "N170": 0.07}}, {"eV": 1.95, "spin": "down", "filling": 0.0, "share_on_the_near_atoms": 0.83, "largest_shares": {"N162": 0.47, "N170": 0.13}}], "included_correction_for_periodic_images_eV": 0.0, "near_atoms_angstrom": {"N198": [-0.03, -0.02, 2.13], "N162": [-1.75, -1.01, -0.69], "N175": [-0.03, 2.06, -0.68], "N170": [1.77, -1.06, -0.68], "Ga223": [-0.01, 1.86, 2.54], "Ga218": [1.61, -0.94, 2.54], "Al210": [-1.62, -0.93, 2.55], "Ga154": [1.59, -0.92, -2.59], "Ga159": [0.0, 1.83, -2.59], "Ga146": [-1.58, -0.91, -2.6], "Ga190": [-3.19, 0.03, 0.02], "Ga186": [-1.57, -2.78, 0.02], "Ga188": [1.62, 2.76, 0.02], "Ga189": [3.2, 0.02, 0.02], "Al179": [-1.63, 2.77, 0.01], "Al178": [1.59, -2.8, 0.01], "N134": [0.01, 0.0, -3.22]}}, "change of HSE06's formation energy in a cell of twice the area, eV": 0.0, "higher_forms_without_the_electronic_search": {"HSE06": [{"eV_higher": 0.07, "net_spin_moment_mu_B": 1}], "r²SCAN": [{"eV_higher": 0.13, "net_spin_moment_mu_B": 1}]}}, {"charge": "−1", "formation_energy_eV": {"HSE06": 9.21, "HISS": 9.76, "r²SCAN": 8.33}, "in_HSE06": {"net_spin_moment_mu_B": 2, "atoms": [{"atom": "N162", "bonds_angstrom": {"Ga190": 1.92, "Ga186": 1.922, "Ga146": 1.929}, "bond_angles_degrees": [115.0, 115.1, 117.7], "iao_charge": -0.58, "iao_charge_in_the_clean_stack": -0.86}, {"atom": "N170", "bonds_angstrom": {"Al178": 1.808, "Ga189": 1.865, "Ga154": 1.872}, "bond_angles_degrees": [110.0, 113.4, 116.8], "iao_charge": -0.96, "iao_charge_in_the_clean_stack": -0.91}, {"atom": "N175", "bonds_angstrom": {"Al179": 1.807, "Ga188": 1.867, "Ga159": 1.872}, "bond_angles_degrees": [109.8, 113.5, 116.8], "iao_charge": -0.97, "iao_charge_in_the_clean_stack": -0.91}, {"atom": "N198", "bonds_angstrom": {"Al210": 1.885, "Ga223": 1.934, "Ga218": 1.934}, "bond_angles_degrees": [115.7, 117.6, 117.7], "iao_charge": -0.64, "iao_charge_in_the_clean_stack": -0.91}], "distances_across_the_defect_angstrom": {"N175–N198": 3.48, "N170–N198": 3.49, "N162–N175": 3.5, "N162–N170": 3.51, "N170–N175": 3.53, "N162–N198": 3.55}, "largest_move_of_a_host_atom_angstrom": {"within 5 Å": 0.25, "beyond": 0.03}, "hirshfeld_spins": {"N162": 0.74, "N198": 0.72}, "hyperfine_couplings_MHz": [{"atom": "N162", "isotope": "N-14", "isotropic": 18.9, "principal_values": [-0.4, -0.2, 57.3]}, {"atom": "N198", "isotope": "N-14", "isotropic": 17.3, "principal_values": [-1.6, -1.6, 55.1]}, {"atom": "N170", "isotope": "N-14", "isotropic": 3.8, "principal_values": [1.9, 2.1, 7.6]}, {"atom": "N175", "isotope": "N-14", "isotropic": 3.8, "principal_values": [1.9, 2.1, 7.3]}], "localised_orbitals": [{"eV": 0.47, "spin": "up", "filling": 1.0, "share_on_the_near_atoms": 0.72, "largest_shares": {"N175": 0.29, "N170": 0.29}}, {"eV": 0.48, "spin": "down", "filling": 1.0, "share_on_the_near_atoms": 0.73, "largest_shares": {"N175": 0.27, "N170": 0.27, "N198": 0.05, "N162": 0.04}}, {"eV": 0.83, "spin": "up", "filling": 1.0, "share_on_the_near_atoms": 0.76, "largest_shares": {"N175": 0.32, "N170": 0.32}}, {"eV": 1.1, "spin": "down", "filling": 1.0, "share_on_the_near_atoms": 0.79, "largest_shares": {"N170": 0.34, "N175": 0.33}}, {"eV": 2.2, "spin": "down", "filling": 0.0, "share_on_the_near_atoms": 0.81, "largest_shares": {"N198": 0.44, "N162": 0.17}}, {"eV": 2.55, "spin": "down", "filling": 0.0, "share_on_the_near_atoms": 0.82, "largest_shares": {"N162": 0.5, "N198": 0.22}}], "included_correction_for_periodic_images_eV": 0.1, "near_atoms_angstrom": {"N175": [-0.05, 2.0, -0.63], "N170": [1.71, -1.05, -0.63], "N162": [-1.79, -1.04, -0.71], "N198": [-0.03, -0.02, 2.2], "Ga159": [0.0, 1.83, -2.5], "Ga154": [1.59, -0.92, -2.5], "Ga188": [1.56, 2.72, -0.02], "Ga189": [3.14, -0.02, -0.02], "Ga223": [-0.01, 1.89, 2.53], "Ga218": [1.63, -0.95, 2.53], "Al179": [-1.57, 2.77, -0.02], "Al210": [-1.64, -0.95, 2.56], "Ga146": [-1.57, -0.91, -2.62], "Al178": [1.61, -2.75, -0.02], "Ga190": [-3.2, 0.05, 0.02], "Ga186": [-1.56, -2.8, 0.02], "N134": [0.01, 0.0, -3.21]}}, "change of HSE06's formation energy in a cell of twice the area, eV": -0.01, "higher_forms_without_the_electronic_search": {"r²SCAN": [{"eV_higher": 0.63, "net_spin_moment_mu_B": 0}, {"eV_higher": 2.11, "net_spin_moment_mu_B": 0, "new_bonds_angstrom": {"N162–N169": 1.7}, "broken_bonds_angstrom": {"N169–Ga181": 2.97}}, {"eV_higher": 2.2, "net_spin_moment_mu_B": 0, "new_bonds_angstrom": {"N162–Al210": 1.98, "N198–N226": 1.73}, "broken_bonds_angstrom": {"Al210–N226": 2.67}}]}}, {"charge": "−2", "formation_energy_eV": {"HSE06": 10.94, "HISS": 11.94, "r²SCAN": 9.61}, "in_HSE06": {"net_spin_moment_mu_B": 1, "atoms": [{"atom": "N162", "bonds_angstrom": {"Ga190": 1.918, "Ga186": 1.921, "Ga146": 1.923}, "bond_angles_degrees": [116.0, 116.2, 117.1], "iao_charge": -0.57, "iao_charge_in_the_clean_stack": -0.86}, {"atom": "N170", "bonds_angstrom": {"Al178": 1.801, "Ga154": 1.852, "Ga189": 1.857}, "bond_angles_degrees": [111.6, 115.2, 116.8], "iao_charge": -0.98, "iao_charge_in_the_clean_stack": -0.91}, {"atom": "N175", "bonds_angstrom": {"Al179": 1.8, "Ga159": 1.852, "Ga188": 1.859}, "bond_angles_degrees": [111.4, 115.3, 116.6], "iao_charge": -0.98, "iao_charge_in_the_clean_stack": -0.91}, {"atom": "N198", "bonds_angstrom": {"Al210": 1.798, "Ga218": 1.857, "Ga223": 1.857}, "bond_angles_degrees": [114.5, 117.4, 117.5], "iao_charge": -0.98, "iao_charge_in_the_clean_stack": -0.91}], "distances_across_the_defect_angstrom": {"N175–N198": 3.52, "N170–N198": 3.52, "N162–N198": 3.53, "N162–N175": 3.54, "N162–N170": 3.55, "N170–N175": 3.59}, "largest_move_of_a_host_atom_angstrom": {"within 5 Å": 0.25, "beyond": 0.09}, "hirshfeld_spins": {"N162": 0.75}, "hyperfine_couplings_MHz": [{"atom": "N162", "isotope": "N-14", "isotropic": 38.6, "principal_values": [-0.4, -0.4, 116.7]}, {"atom": "Ga190", "isotope": "Ga-69", "isotropic": -105.3, "principal_values": [-106.8, -106.5, -102.7]}, {"atom": "Ga146", "isotope": "Ga-69", "isotropic": -100.8, "principal_values": [-106.3, -102.7, -93.6]}, {"atom": "Ga186", "isotope": "Ga-69", "isotropic": -101.9, "principal_values": [-103.4, -103.0, -99.2]}], "localised_orbitals": [{"eV": 1.3, "spin": "up", "filling": 1.0, "share_on_the_near_atoms": 0.78, "largest_shares": {"N170": 0.26, "N175": 0.23, "N198": 0.2}}, {"eV": 1.33, "spin": "up", "filling": 1.0, "share_on_the_near_atoms": 0.78, "largest_shares": {"N198": 0.25, "N175": 0.23, "N170": 0.2}}, {"eV": 1.37, "spin": "down", "filling": 1.0, "share_on_the_near_atoms": 0.79, "largest_shares": {"N175": 0.27, "N170": 0.23, "N198": 0.18}}, {"eV": 1.4, "spin": "down", "filling": 1.0, "share_on_the_near_atoms": 0.79, "largest_shares": {"N198": 0.27, "N170": 0.23, "N175": 0.19}}, {"eV": 2.8, "spin": "down", "filling": 0.0, "share_on_the_near_atoms": 0.83, "largest_shares": {"N162": 0.68}}], "included_correction_for_periodic_images_eV": 0.37, "near_atoms_angstrom": {"N175": [-0.05, 2.04, -0.67], "N170": [1.75, -1.07, -0.67], "N198": [-0.05, -0.03, 2.18], "N162": [-1.8, -1.04, -0.72], "Ga218": [1.55, -0.91, 2.51], "Ga223": [-0.01, 1.8, 2.51], "Ga159": [0.0, 1.84, -2.51], "Ga154": [1.6, -0.92, -2.51], "Ga188": [1.55, 2.72, -0.01], "Ga189": [3.13, -0.02, -0.01], "Al210": [-1.57, -0.91, 2.57], "Al179": [-1.56, 2.77, -0.01], "Ga146": [-1.56, -0.9, -2.62], "Al178": [1.62, -2.74, -0.02], "Ga190": [-3.18, 0.05, 0.04], "Ga186": [-1.55, -2.79, 0.04], "N134": [0.02, 0.01, -3.22]}}, "change of HSE06's formation energy in a cell of twice the area, eV": 0.03}, {"charge": "−3", "formation_energy_eV": {"HSE06": 13.16, "HISS": 14.65, "r²SCAN": 11.35}, "in_HSE06": {"net_spin_moment_mu_B": 0, "atoms": [{"atom": "N162", "bonds_angstrom": {"Ga190": 1.84, "Ga186": 1.842, "Ga146": 1.843}, "bond_angles_degrees": [113.9, 114.0, 115.4], "iao_charge": -0.92, "iao_charge_in_the_clean_stack": -0.86}, {"atom": "N170", "bonds_angstrom": {"Al178": 1.796, "Ga189": 1.846, "Ga154": 1.848}, "bond_angles_degrees": [112.4, 115.0, 118.1], "iao_charge": -0.98, "iao_charge_in_the_clean_stack": -0.91}, {"atom": "N175", "bonds_angstrom": {"Al179": 1.796, "Ga188": 1.847, "Ga159": 1.848}, "bond_angles_degrees": [112.4, 115.0, 117.9], "iao_charge": -0.98, "iao_charge_in_the_clean_stack": -0.91}, {"atom": "N198", "bonds_angstrom": {"Al210": 1.798, "Ga218": 1.847, "Ga223": 1.847}, "bond_angles_degrees": [116.7, 118.9, 119.0], "iao_charge": -0.99, "iao_charge_in_the_clean_stack": -0.91}], "distances_across_the_defect_angstrom": {"N162–N170": 3.5, "N162–N175": 3.51, "N162–N198": 3.54, "N175–N198": 3.6, "N170–N198": 3.6, "N170–N175": 3.62}, "largest_move_of_a_host_atom_angstrom": {"within 5 Å": 0.32, "beyond": 0.04}, "localised_orbitals": [{"eV": 0.96, "spin": "both", "filling": 1.0, "share_on_the_near_atoms": 0.71, "largest_shares": {"N198": 0.17, "N170": 0.16, "N175": 0.14, "N162": 0.14}}, {"eV": 1.67, "spin": "both", "filling": 1.0, "share_on_the_near_atoms": 0.77, "largest_shares": {"N198": 0.44, "N170": 0.15}}, {"eV": 1.73, "spin": "both", "filling": 1.0, "share_on_the_near_atoms": 0.8, "largest_shares": {"N175": 0.38, "N170": 0.2, "N162": 0.08}}, {"eV": 1.86, "spin": "both", "filling": 1.0, "share_on_the_near_atoms": 0.79, "largest_shares": {"N162": 0.41, "N170": 0.17, "N175": 0.09}}], "included_correction_for_periodic_images_eV": 0.84, "near_atoms_angstrom": {"N162": [-1.73, -1.0, -0.68], "N175": [-0.04, 2.07, -0.66], "N170": [1.77, -1.07, -0.66], "N198": [-0.03, -0.02, 2.27], "Ga159": [0.0, 1.82, -2.5], "Ga154": [1.58, -0.92, -2.5], "Ga223": [0.0, 1.81, 2.51], "Ga218": [1.57, -0.91, 2.51], "Ga146": [-1.57, -0.91, -2.51], "Ga190": [-3.12, -0.01, 0.0], "Al210": [-1.57, -0.91, 2.55], "Ga186": [-1.57, -2.71, 0.0], "Ga189": [3.14, -0.02, -0.01], "Ga188": [1.56, 2.73, -0.01], "Al179": [-1.56, 2.75, -0.02], "Al178": [1.6, -2.74, -0.02], "N134": [0.01, 0.0, -3.22]}}, "change of HSE06's formation energy in a cell of twice the area, eV": 0.02}], "charges_tried_and_not_held": {"r²SCAN": {"+4": "a hole lay in the stack's own filled states, wholly or in part"}}, "agreement_of_the_functionals": {"formation_energies_of_one_sign": "8 of 8"}, "run_times": ["r²SCAN relaxation in our DFT code, 34 runs (319 to 320 atoms): 90 to 1,168 s each on 16 vCPUs (AMD EPYC, AMD EPYC 9755, Intel Xeon, Intel Xeon 6975P-C, Intel Xeon Platinum 8259CL).", "search of the defect's forms with the learned potential PET-MAD, 2 runs (319 atoms): 308 to 403 s each on 16 vCPUs (AMD EPYC, Intel Xeon).", "r²SCAN single point with a search for lower states in our DFT code, 8 runs (319 to 320 atoms): 120 to 1,086 s each on 32 vCPUs (AMD EPYC, Intel Xeon).", "r²SCAN rough single points on the proposed forms in our DFT code, 8 runs (319 atoms): 140 to 367 s each on 16 vCPUs (AMD EPYC, Intel Xeon).", "r²SCAN relaxation in our DFT code, 25 runs (319 atoms): 171 to 1,918 s each on 32 vCPUs (AMD EPYC, Intel Xeon).", "relaxations with a learned potential, and not DFT, 14 runs (319 atoms): 8 to 17 s each on one shared H100.", "HSE06 relaxation in our DFT code, 12 runs (319 to 320 atoms): 226 to 1,626 s each on 32 vCPUs (AMD EPYC, Intel Xeon).", "HSE06 single point with a search for lower states in our DFT code (320 atoms): 52 s on one H200.", "HSE06 single point with a search for lower states in our DFT code, 20 runs (319 atoms): 55 to 329 s each on one H100.", "HISS single point with a search for lower states in our DFT code, 8 runs (319 atoms): 69 to 280 s each on one H100.", "HISS single point with a search for lower states in our DFT code (320 atoms): 78 s on one H200.", "TASK single point with a search for lower states in our DFT code, 8 runs (319 atoms): 15 to 50 s each on one H100.", "TASK single point with a search for lower states in our DFT code (320 atoms): 158 s on 32 vCPUs (AMD EPYC).", "HSE06 relaxation in our DFT code (640 atoms): 900 s on 60 vCPUs (AMD EPYC).", "HSE06 relaxation in our DFT code, 8 runs (639 atoms): 51 to 173 s each on one H100."]}